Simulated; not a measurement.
{"formula": "Zr2ZnGa", "space_group": "P4/mmm", "property": "Bader charges", "method": {"name": "r²SCAN, with Bader's analysis of the density", "program": "our DFT code", "known_error": "In our tests on over 100 crystals, our DFT code's and VASP's mean charges of an element differed by 0.01 e in the median, and by about 0.3 e at most, in perchlorates, where our DFT code's match a calculation with all the electrons."}, "notes": ["A Bader charge is not an oxidation state: in a salt it's usually smaller, and in an alloy it also counts how the atoms share the space.", "Our own script averages the atoms' charges, and gives any maximum of the density on a bond between two like atoms of a non-metal or metalloid to those atoms.", "Electrons between the atoms, as in an electride, count as an atom's unless the density has a maximum there."], "structure": {"cell": {"a": 4.355, "c": 3.898}, "sites": [["Zr", "2e", 0, 0.5, 0.5], ["Zn", "1a", 0, 0, 0], ["Ga", "1c", 0.5, 0.5, 0]], "relaxed_in": "r²SCAN", "starting_structure": "a calculated one from the Alexandria database"}, "values": {"mean_charges_e": {"Zr": 1.02, "Zn": -0.87, "Ga": -1.17}, "mean_basin_volumes_Å3": {"Zr": 16.6, "Zn": 19.0, "Ga": 21.6}}, "ground_state": {"method": "r²SCAN", "program": "our DFT code", "energy_above_hull_meV_per_atom": 78, "magnetic_order": "none"}, "run_times": {"this_property": ["Our DFT code, r²SCAN single point with Bader charges (4 atoms, 2,816 k-points): 30 s on 4 vCPUs (Intel Xeon)."]}}